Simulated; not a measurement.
{"formula": "BaAuSn3", "space_group": "I4mm", "property": "electron–phonon coupling and superconductivity", "method": {"name": "Harmonic phonons and their coupling to the electrons by linear response in PBEsol, with spin–orbit coupling, and then the isotropic Eliashberg equations, with an assumed μ* of 0.13, the conventional value (arXiv:cond-mat/9604124), which we take at the phonons' root mean square energy", "program": "dft", "known_error": "In our tests on 11 heavy superconductors it gave 0.4 to 3.4 times the measured transition temperatures, and typically 0.8 times."}, "notes": ["The mesh of phonons stands for a supercell 11 Å wide. The electrons' smearing of 0.4 eV, with which the phonons were calculated, can hide a weak charge-density wave. For the sums over the Fermi surface, the phonons and their coupling were interpolated onto a much denser mesh.", "A transition temperature of zero means that none was found down to 0.1 K.", "It's in PBEsol since we don't run r²SCAN's linear response with spin–orbit coupling."], "caution": "Some of these results are doubtful; see the notes after them.", "values": {"electron_phonon_coupling_lambda": 0.33, "lambda_by_the_element_that_moves": {"Ba": 0.07, "Au": 0.07, "Sn": 0.18}, "three_lowest_branches_share_of_lambda_percent": 34, "most_strongly_coupled_share_of_the_zone_that_gives_half_of_lambda_percent": 35, "superconducting_temperature_K": 0.0, "superconducting_temperature_at_other_mu_star_K": {"0.10": 0, "0.16": 0}, "superconducting_temperature_anisotropic_K": 0.0, "sommerfeld_coefficient_with_phonon_enhancement_mJ_per_K2_per_mol_of_formula_units": 3.8, "states_of_both_spins_at_fermi_level_per_eV_per_atom": 0.25, "plasma_energy_eV": 4.3, "root_mean_square_fermi_speed_1e6_m_per_s": 0.89, "coupling_weighted_logarithmic_mean_phonon_energy_meV": 8.2, "coupling_weighted_root_mean_square_phonon_energy_meV": 11, "lambda_times_mean_square_phonon_energy_meV2": 39, "phonon_energy_below_which_half_of_lambda_lies_meV": 8.1, "highest_phonon_energy_meV": 21}, "structure": {"cell": {"a": 5.058, "c": 11.175}, "sites": [["Ba", "2a", 0, 0, 0], ["Au", "2a", 0, 0, 0.3547], ["Sn", "2a", 0, 0, 0.5992], ["Sn", "4b", 0, 0.5, 0.2479]], "relaxed_in": "r²SCAN", "starting_structure": "a measured one from the Crystallography Open Database"}, "ground_state": {"method": "r²SCAN", "program": "dft", "energy_above_hull_meV_per_atom": 0, "magnetic_order": "none"}, "notes_on_the_results": {"notes": ["The values aren't for the structure given, but for the one to which it relaxes again in PBEsol without spin–orbit coupling, where its volume is 3.0% smaller.", "With an eighth of the points on the mesh for the Fermi surface, λ comes out within 1%. The full mesh's density of states is within 3% of the converged one. The phonons' own mesh wasn't refined. The phonons were calculated directly at none of the wavevectors that would double the primitive cell, so an instability there could be missed."]}, "run_times": {"this_property": ["PBEsol single point, 2 runs (5 atoms): 6 s (75 k-points) and 11 s (600 k-points) on 4 vCPUs (AMD EPYC).", "PBEsol relaxation (5 atoms, 256 k-points, 5 steps): 13 s on 4 vCPUs (AMD EPYC).", "PBEsol+SOC DFPT electron–phonon coupling with its ground state, Boltzmann resistivity and Eliashberg equations (5 atoms, 243 k-points, 9-point q-mesh, 4,608-point fine k- and q-mesh): 2.4 h on 60 vCPUs (Intel Xeon).", "Together these used 144 vCPU-hours."]}}